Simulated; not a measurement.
{"formula": "Pr3Ni4Ge4", "space_group": "Immm", "property": "optical response and colour of a metal", "method": {"name": "r²SCAN", "program": "our DFT code", "known_error": "In our tests on 21 metals, its reflectance near 633 nm missed the measured one by 4 percentage points in the median, but by 19 to 28 in copper, TiN and AuAl₂, and in an earlier test by 38 in VN."}, "notes": ["The spectrum is that of independent particles, without local fields or spin–orbit coupling. The free electrons' damping isn't calculated, but taken as 0.1 eV. The transitions between bands are smeared by 0.1 eV, and their lifetimes, which would smooth peaks and dips, are left out.", "A reflectance is a flat surface's at normal incidence, and the colour is that of its mirror reflection in daylight. They and ε are means over polarisations. The film is free-standing and has that mean ε, and the sunlight is AM1.5G. The sphere is far smaller than the wavelength, and a value for a range is a mean over photon energy.", "The 4f electrons of Pr are held in the core, so every transition from or to them is missing.", "The lowest plasmon is taken as the first energy at which ε₁ rises through zero with an ε₂ under 2, or under 5 if that zero is sharp. The strongest peak of energy loss can lie far higher. Over 8 eV ε₁ often grazes zero, so the plasmon can be many eV wide, and another zero could have counted. Its energy hasn't been tested against measurement.", "The remaining notes are on the crystal's structure and ground state.", "Pr is calculated as trivalent, with its 4f electrons held in the core, so their moment and levels are left out. Its PAW file is pslibrary's, regenerated with an added f projector that was set by agreement with VASP."], "structure": {"cell": {"a": 4.124, "b": 4.183, "c": 23.999}, "sites": [["Pr", "2a", 0, 0, 0], ["Pr", "4j", 0.5, 0, 0.1485], ["Ni", "4i", 0, 0, 0.4504], ["Ni", "4j", 0.5, 0, 0.2996], ["Ge", "4i", 0, 0, 0.25], ["Ge", "4j", 0.5, 0, 0.4002]], "relaxed_in": "r²SCAN", "starting_structure": "a calculated one from the Materials Project"}, "values": {"unscreened_plasma_energy_of_free_electrons_eV": 3.7, "least_unscreened_plasma_energy_over_polarisations_eV": 2.8, "polarisation_of_plasmon_and_onset": "along a", "lowest_plasmon_eV": 14.78, "interband_onset_eV": null, "reflectance_percent": {"450 nm": 43, "550 nm": 49, "633 nm": 54, "650 nm": 55}, "permittivity_at_633_nm": {"ε1": -3.4, "ε2": 13}, "interband_ε2": {"0.5 eV": 78, "0.75 eV": 54, "1 eV": 34, "1.25 eV": 27, "1.5 eV": 21, "2 eV": 13, "3 eV": 8.9, "5 eV": 9.0}, "plasmonic_quality_−ε1/ε2_at_633_nm": 0.26, "colour_CIELAB": {"L*": 76, "a*": 3, "b*": 7, "C*": 8}, "sunlight_absorbed_by_an_opaque_piece_percent": 41, "daylight_through_a_10_nm_film_percent": 36, "width_of_hyperbolic_range_eV": 0.0, "absorption_of_a_small_sphere_in_water_um2_per_um3": {"400 to 700 nm": 22, "700 to 1350 nm": 5.8}, "mean_interband_ε2_from_800_to_2500_nm": 40}, "ground_state": {"method": "r²SCAN", "program": "our DFT code", "energy_above_hull_meV_per_atom": 67, "magnetic_order_without_4f_moments": "none"}, "notes_on_the_results": {"notes": ["The free electrons' plasma energy is 3.70 eV (4.3 along a, 3.9 along b and 2.8 along c). The plasmon is given for light polarised along a, where the crystal conducts best. That polarisation's ε₁ first rises through zero at 2.99 eV, but with an ε₂ of 9.3 that is too damped to count as a plasmon. The lowest zero that is sharp, or has little loss, is the plasmon at 14.78 eV.", "For light polarised along a, the ε₂ of the transitions between bands is already over 1 at 0.3 eV, the lowest energy that is looked at, so no onset is given. A clear window, in which it stays under 1 just above the plasmon, is looked for only where the plasmon lies under 5 eV.", "At 633 nm, by axis, ε is −5.8 + 11i along a, 1.3 + 15i along b and −5.7 + 13i along c. Depending on the polarisation, it reflects 57% along a, 47% along b and 57% along c, a contrast of 10 points.", "The absorption of a small sphere of it in water has no strong, clear peak between 0.5 and 5 eV, but rises to 54 μm² per μm³ by 5 eV. The sphere's plasmon needs ε₁ near −3.5 and a small ε₂.", "From 5.31 eV to 6.16 eV, ε₁ is negative for one polarisation and positive for another, and that is the widest of several such stretches. But to count as hyperbolic it has to be larger in size than ε₂ in both, and no such range is 0.05 eV wide. Within that stretch it comes nearest at 5.92 eV, where ε is −1.3 + 7.2i along a, −0.65 + 7.1i along b and 0.77 + 7.3i along c.", "The remaining notes are on the crystal's structure and ground state.", "The crystal lies 67 meV per atom above another structure of this formula, one from the Materials Project in space group Immm too but with its atoms arranged differently."]}, "run_times": {"this_property": ["Our DFT code, r²SCAN single point with independent-particle optics (11 atoms, 288 k-points, 180 bands, k·p interpolation between the k-points): 3.5 min on 4 vCPUs (AMD EPYC)."]}}